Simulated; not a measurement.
{"material": "amorphous SiO₂/largely crystalline HfO₂ with an oxide layer of 75% Po and 25% Dy", "family": "dipole layers between amorphous silica and largely crystalline hafnia", "design": {"dopant": "Dy", "codopant": "Po", "share": 75}, "added_cations_1e14_per_cm2": {"Dy": 1.81, "Po": 5.44}, "method": "Learned potentials made this structure. NEP89 quenched the two films, and PET-MAD relaxed them, and then, with every mass set to 25 u, melted the middle of the stack at 5000 K, held it at 3200 K for 4.5 ps, cooled it to 1400 K in 9 ps and then to 100 K, and relaxed it. r²SCAN in our DFT code at 500 eV (PAW, Γ point, dipole correction) then relaxed it for up to 12 steps, towards 0.12 eV/Å. Atoms tagged 0 stayed where the potentials put them, and those tagged 2 moved as one body. The undoped stacks' and crystalline oxides' values were calculated beforehand in our DFT code, with the same PAW files. A threshold shift is the vacuum step of a blank, which is the same stack with a layer of HfO₂, less this stack's. The learned potential is poor for open 4f shells, so it melted Y in place of Dy, and only the DFT relaxation tells the two apart. There Dy is trivalent, with its 4f electrons held in the core, so their levels are left out of the gap.", "check_against_measurements": "This method missed its check: for six elements, differences between mean shifts were 0.32 V off, where 0.25 was allowed and predicting no change gives 0.44. That supports a large change's direction, and not its size. The other quantities are unchecked. Measured with Dy alone, in other stacks: about −0.25 V from a 1 nm cap, of which an unknown share reached the interface (Van Elshocht et al., Journal of Vacuum Science and Technology B 27, 209, 2009). No measured shift was compared for Po.", "limits": "There is no silicon channel, gate metal or fixed charge, and the layer was put at the interface by hand. The potentials have no explicit long-range electrostatics. PET-MAD's energies favour large dipoles more than r²SCAN's do, so it probably exaggerates differences between layers. The slab's free faces can set its gap. The melt's height is fixed by an assumed volume for each oxide, which the added thickness mostly repeats.", "note": "This is one small glass. Its step scatters from glass to glass by 0.6 to 1.2 V, depending on the layer, so only the mean of many is a prediction. A state's shares are as our DFT code divides it among the atoms, and another division would give other shares.", "caution": "Some of these results are doubtful; see the notes after them.", "zero_of_the_shifts": "The blank only adds HfO₂ to HfO₂, which should shift nothing, yet its vacuum step lies 0.26 ± 0.05 V from that of the stack with no layer, for an unknown cause. So the zero of these shifts is unsure by about that much, and those from the blank were mostly more negative than the measured ones.", "threshold_shift_of_all_cells_V": {"mean": -0.756, "standard_error": 0.068, "cells": 127, "mean_from_the_stack_with_no_layer": -0.495}, "r2SCAN": {"vacuum_step_hafnia_less_silica_eV": -2.114, "slab_gap_eV": 3.557, "highest_filled_state_shares": {"O": 0.85, "Si": 0.02, "Hf": 0.01, "Po": 0.11, "Dy": 0.0}, "lowest_empty_state_shares": {"O": 0.47, "Si": 0.01, "Hf": 0.08, "Po": 0.44, "Dy": 0.0}, "threshold_shift_V": 0.495, "largest_force_left_eV_per_angstrom": 0.169, "dopants": {"Dy": {"effective_coordination_number": 6.63, "oxygen_bond_angstrom": 2.276, "share_of_its_oxygens_on_Si": 0.21, "share_of_its_oxygens_on_Hf": 0.71}, "Po": {"effective_coordination_number": 4.0, "oxygen_bond_angstrom": 2.095, "share_of_its_oxygens_on_Si": 0.39, "share_of_its_oxygens_on_Hf": 0.61}}, "Si_O_Si_bridges": 36, "oxygens_on_one_Si": 24, "O_O_bonds": 0}, "structure_from_the_learned_potentials": {"cell_angstrom": [10.5, 10.5, 30.0], "elements": "O O O O O O Si Si O Si Si O Si Si O O O Si O O O O O Si O Si O O O O O O Si O O Si Si Si O Si O O O O Si O O O Si O O Si Si Si O Si O O O Si O Si O O O Si O O O Si O O O Hf O Hf O O Hf O O O O O Hf Hf O O O O O O Hf O Hf O O O O Hf O O O O O O Hf Hf Hf Hf O O Hf O O O Hf Hf O O O Hf O O O Hf Hf Hf O Hf O O O Hf Hf O O Hf O O O O O Hf O O O Po O O Po O Po Po O Po O O Dy Po O O O O O O Dy", "tags": "01001011010111000000111110000110010111011001010100001110001000111111111121122112221212221211211211112221111212112222212221212222212112111211211111111111111111111111111", "positions_angstrom": [[6.141, 8.973, 7.614], [0.326, 6.137, 12.487], [9.391, 1.949, 9.374], [10.166, 5.298, 6.568], [0.802, 7.702, 10.213], [6.963, 2.756, 8.727], [8.341, 3.197, 9.494], [1.752, 2.088, 11.97], [1.742, 6.793, 5.796], [4.586, 8.755, 10.78], [8.683, 5.002, 7.174], [9.06, 7.941, 11.683], [10.39, 3.177, 18.902], [2.091, 9.707, 12.578], [5.403, 3.307, 6.769], [3.148, 7.397, 7.973], [1.824, 9.548, 8.297], [3.17, 6.574, 6.568], [3.683, 3.306, 8.747], [4.172, 9.455, 9.363], [7.837, 8.633, 14.321], [8.754, 0.294, 11.446], [5.99, 3.237, 12.882], [3.661, 3.149, 10.316], [3.256, 7.11, 15.474], [0.199, 6.823, 6.318], [8.494, 9.266, 6.89], [4.538, 7.1, 5.84], [6.724, 8.22, 5.319], [6.026, 9.17, 11.378], [2.972, 2.346, 13.047], [7.877, 6.436, 6.953], [0.592, 8.653, 8.884], [2.15, 2.71, 10.552], [10.077, 9.801, 9.368], [9.037, 0.416, 9.866], [0.124, 7.557, 11.712], [7.126, 9.938, 14.981], [7.638, 0.006, 9.128], [7.069, 4.242, 12.084], [7.904, 0.219, 16.142], [3.407, 5.007, 6.82], [8.854, 4.558, 8.748], [0.615, 6.7, 15.187], [5.357, 8.448, 6.257], [6.89, 5.413, 16.863], [4.016, 9.436, 6.599], [4.703, 2.019, 10.85], [8.147, 7.855, 6.108], [7.968, 3.675, 6.489], [6.979, 1.038, 6.781], [7.304, 10.127, 7.602], [3.484, 5.514, 15.013], [5.097, 5.667, 10.276], [5.179, 8.011, 18.855], [4.506, 4.257, 7.735], [0.11, 7.644, 7.72], [5.345, 5.358, 8.649], [4.588, 7.163, 10.517], [3.329, 9.028, 8.048], [9.567, 7.525, 5.34], [6.842, 2.643, 7.117], [6.998, 0.353, 13.632], [10.45, 4.328, 14.501], [2.379, 6.544, 18.425], [0.787, 5.608, 13.962], [4.009, 4.634, 10.881], [3.478, 9.185, 11.911], [6.435, 5.424, 11.176], [1.408, 0.336, 15.272], [0.947, 8.602, 12.654], [0.454, 2.918, 12.327], [10.329, 3.676, 24.679], [8.387, 1.82, 17.16], [10.323, 5.821, 20.957], [10.327, 10.366, 23.154], [5.078, 9.248, 22.867], [6.658, 7.885, 20.818], [5.011, 6.6, 20.509], [5.077, 6.526, 22.667], [5.078, 3.997, 22.857], [6.826, 3.677, 24.677], [1.162, 8.469, 19.96], [8.577, 9.252, 22.861], [5.004, 1.549, 20.553], [6.827, 5.115, 23.147], [10.33, 6.482, 24.619], [10.325, 1.233, 24.631], [8.74, 3.394, 19.016], [1.576, 9.247, 22.862], [2.392, 10.197, 14.1], [1.137, 4.175, 18.791], [1.577, 7.774, 24.251], [3.365, 0.183, 21.118], [3.118, 4.488, 18.334], [8.578, 4.002, 22.865], [6.642, 2.828, 17.438], [3.257, 5.301, 20.943], [0.946, 9.572, 16.186], [6.832, 9.327, 19.417], [5.085, 1.276, 22.67], [8.577, 6.529, 22.665], [3.324, 8.922, 24.681], [8.493, 3.025, 15.615], [6.898, 5.353, 20.883], [3.951, 2.653, 18.04], [8.483, 6.72, 20.608], [1.577, 2.528, 24.256], [1.576, 7.717, 16.609], [5.077, 7.776, 24.254], [10.221, 0.162, 20.936], [5.009, 2.23, 15.055], [10.33, 5.113, 23.148], [3.328, 6.48, 24.623], [1.582, 6.524, 22.665], [10.326, 8.924, 24.678], [3.327, 10.361, 23.153], [8.39, 1.683, 20.577], [6.827, 6.483, 24.622], [6.828, 8.925, 24.68], [8.578, 1.281, 22.67], [1.716, 6.558, 20.451], [1.579, 3.994, 22.861], [5.591, 9.558, 15.538], [3.329, 3.674, 24.678], [3.328, 5.112, 23.148], [8.577, 7.779, 24.249], [5.079, 2.529, 24.252], [3.33, 1.232, 24.622], [1.776, 1.535, 20.641], [1.574, 1.274, 22.673], [8.789, 8.576, 19.885], [5.188, 0.157, 19.101], [6.828, 10.367, 23.155], [6.875, 4.388, 18.729], [7.344, 8.36, 17.505], [6.629, 2.724, 20.291], [8.578, 2.528, 24.256], [5.006, 5.433, 14.603], [10.469, 2.579, 20.446], [6.832, 1.234, 24.63], [8.172, 0.563, 18.934], [0.142, 1.166, 14.702], [7.761, 9.295, 12.314], [8.024, 3.4, 11.067], [2.374, 5.239, 13.88], [3.17, 4.716, 16.41], [5.032, 7.847, 16.621], [8.348, 5.967, 18.731], [1.542, 0.49, 11.761], [4.29, 1.215, 16.694], [3.418, 7.764, 20.868], [4.859, 1.531, 12.88], [8.556, 6.862, 16.842], [7.895, 4.63, 13.404], [9.5, 2.704, 13.756], [10.332, 7.633, 17.734], [3.35, 2.687, 20.481], [3.304, 9.289, 19.383], [10.362, 9.697, 19.024], [1.772, 0.418, 19.033], [2.366, 1.371, 16.095], [10.337, 2.057, 17.741], [3.377, 8.967, 17.13], [6.881, 0.205, 21.076], [4.996, 5.184, 18.949], [6.485, 3.987, 15.178]]}, "structure_after_r2SCAN": {"cell_angstrom": [10.5, 10.5, 30.0], "elements": "O O O O O O Si Si O Si Si O Si Si O O O Si O O O O O Si O Si O O O O O O Si O O Si Si Si O Si O O O O Si O O O Si O O Si Si Si O Si O O O Si O Si O O O Si O O O Si O O O Hf O Hf O O Hf O O O O O Hf Hf O O O O O O Hf O Hf O O O O Hf O O O O O O Hf Hf Hf Hf O O Hf O O O Hf Hf O O O Hf O O O Hf Hf Hf O Hf O O O Hf Hf O O Hf O O O O O Hf O O O Po O O Po O Po Po O Po O O Dy Po O O O O O O Dy", "tags": "01001011010111000000111110000110010111011001010100001110001000111111111121122112221212221211211211112221111212112222212221212222212112111211211111111111111111111111111", "positions_angstrom": [[6.141, 8.973, 7.614], [0.286, 6.224, 12.515], [9.391, 1.949, 9.374], [10.166, 5.298, 6.568], [0.784, 7.726, 10.234], [6.963, 2.756, 8.727], [8.341, 3.198, 9.488], [1.666, 2.188, 11.929], [1.742, 6.793, 5.796], [4.555, 8.776, 10.791], [8.683, 5.002, 7.174], [9.042, 8.024, 11.737], [10.266, 3.374, 18.711], [2.073, 9.811, 12.579], [5.403, 3.307, 6.769], [3.148, 7.397, 7.973], [1.824, 9.548, 8.297], [3.17, 6.574, 6.568], [3.683, 3.306, 8.747], [4.172, 9.455, 9.363], [7.739, 8.786, 14.403], [8.731, 0.328, 11.443], [5.935, 3.39, 12.837], [3.626, 3.176, 10.308], [3.143, 7.325, 15.476], [0.199, 6.823, 6.318], [8.494, 9.266, 6.89], [4.538, 7.1, 5.84], [6.724, 8.22, 5.319], [6.013, 9.148, 11.379], [2.867, 2.479, 13.019], [7.877, 6.436, 6.953], [0.592, 8.653, 8.884], [2.103, 2.77, 10.51], [10.077, 9.801, 9.368], [9.036, 0.417, 9.857], [0.108, 7.638, 11.73], [6.951, 10.103, 14.951], [7.638, 0.006, 9.128], [7.051, 4.338, 12.029], [7.628, 0.49, 16.099], [3.407, 5.007, 6.82], [8.854, 4.558, 8.748], [0.509, 6.828, 15.208], [5.357, 8.448, 6.257], [6.815, 5.724, 16.75], [4.016, 9.436, 6.599], [4.642, 2.033, 10.868], [8.147, 7.855, 6.108], [7.968, 3.675, 6.489], [6.979, 1.038, 6.781], [7.304, 10.127, 7.602], [3.445, 5.74, 15.023], [5.06, 5.707, 10.256], [5.063, 8.359, 18.798], [4.506, 4.257, 7.735], [0.11, 7.644, 7.72], [5.345, 5.358, 8.649], [4.494, 7.179, 10.545], [3.329, 9.028, 8.048], [9.567, 7.525, 5.34], [6.842, 2.643, 7.117], [6.85, 0.44, 13.553], [10.457, 4.403, 14.498], [2.216, 6.749, 18.369], [0.737, 5.727, 13.996], [4.002, 4.651, 10.877], [3.469, 9.291, 11.918], [6.426, 5.511, 11.116], [1.348, 0.529, 15.229], [0.948, 8.682, 12.659], [0.336, 2.995, 12.216], [10.221, 4.088, 24.592], [8.179, 2.095, 17.082], [10.236, 6.209, 20.866], [10.219, 10.778, 23.067], [4.97, 9.66, 22.78], [6.569, 8.255, 20.758], [4.927, 6.974, 20.431], [4.969, 6.938, 22.58], [4.97, 4.408, 22.77], [6.718, 4.089, 24.59], [1.103, 8.85, 19.775], [8.469, 9.663, 22.774], [4.909, 1.94, 20.439], [6.719, 5.527, 23.06], [10.222, 6.894, 24.532], [10.217, 1.645, 24.544], [8.643, 3.698, 18.764], [1.469, 9.658, 22.775], [2.353, 10.328, 14.102], [1.074, 4.267, 18.57], [1.469, 8.186, 24.164], [3.266, 0.624, 21.024], [3.056, 4.733, 18.386], [8.47, 4.413, 22.778], [6.481, 3.157, 17.346], [3.145, 5.688, 20.835], [0.841, 9.805, 16.177], [6.743, 9.657, 19.338], [4.977, 1.687, 22.583], [8.47, 6.941, 22.578], [3.216, 9.334, 24.594], [8.381, 3.219, 15.52], [6.795, 5.733, 20.815], [3.887, 2.89, 18.043], [8.388, 7.087, 20.517], [1.47, 2.939, 24.169], [1.444, 7.926, 16.606], [4.969, 8.187, 24.167], [10.1, 0.515, 20.844], [4.914, 2.51, 15.023], [10.222, 5.525, 23.061], [3.22, 6.892, 24.536], [1.474, 6.936, 22.578], [10.218, 9.336, 24.591], [3.219, 10.772, 23.066], [8.285, 2.011, 20.499], [6.719, 6.895, 24.535], [6.72, 9.336, 24.593], [8.471, 1.693, 22.583], [1.62, 6.983, 20.392], [1.471, 4.406, 22.774], [5.407, 9.719, 15.468], [3.221, 4.086, 24.591], [3.22, 5.524, 23.061], [8.469, 8.191, 24.162], [4.971, 2.941, 24.165], [3.222, 1.644, 24.535], [1.676, 1.967, 20.551], [1.466, 1.686, 22.586], [8.71, 8.93, 19.786], [5.106, 0.512, 19.014], [6.72, 10.779, 23.068], [6.784, 4.738, 18.618], [7.224, 8.666, 17.443], [6.555, 3.089, 20.186], [8.47, 2.94, 24.169], [4.951, 5.75, 14.541], [10.307, 2.917, 20.31], [6.724, 1.646, 24.543], [8.066, 0.856, 18.871], [0.087, 1.311, 14.594], [7.718, 9.366, 12.324], [7.994, 3.433, 11.057], [2.326, 5.389, 13.928], [3.251, 4.95, 16.441], [4.862, 8.073, 16.607], [8.234, 6.308, 18.655], [1.499, 0.576, 11.756], [4.201, 1.515, 16.648], [3.326, 8.157, 20.799], [4.763, 1.699, 12.894], [8.438, 7.203, 16.759], [7.877, 4.773, 13.334], [9.45, 2.857, 13.698], [10.181, 7.951, 17.661], [3.248, 3.131, 20.388], [3.21, 9.69, 19.32], [10.261, 10.091, 18.918], [1.66, 0.823, 18.972], [2.294, 1.595, 16.032], [10.163, 2.157, 17.651], [3.225, 9.185, 17.113], [6.76, 0.582, 20.993], [4.925, 5.538, 18.885], [6.406, 4.253, 15.091]]}, "notes_on_the_results": {"known_limit": "Where our DFT code holds a lanthanide's 4f shell in the core, it uses pslibrary's PAW files with an added f projector. That projector was set by agreement with VASP, so a repeat in VASP isn't wholly independent. "}, "run_times": ["melt and quench of 2 cells with the learned potential PET-MAD, 64 runs (167 atoms): 2,096 to 4,806 s each on 4 vCPUs (AMD EPYC, Intel Xeon).", "r²SCAN relaxation in our DFT code, 128 runs (167 atoms): 538 to 2,374 s each on 16 vCPUs (AMD EPYC, Intel Xeon).", "HSE06 single point in our DFT code, 4 runs (167 atoms): 766 to 1,958 s each on 16 vCPUs (AMD EPYC, Intel Xeon)."]}